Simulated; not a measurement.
{"formula": "LaCoAuGe2", "space_group": "I-4m2", "property": "magnetic moments under pressure", "method": {"name": "r²SCAN, from cells of slightly less and more volume with the shape and atoms relaxed, at 0 K", "program": "dft", "known_error": "In our tests of r²SCAN on three strongly magnetic metals, the net moment's fall with pressure was within 12% of the measured one in two of them, but three times too small in YFe₂, and in 29 crystals whose d ln m/d ln V was 1 or more, another meta-GGA found no magnetic order in half, and typically differed by a factor of two in the rest."}, "notes": ["The values leave out spin–orbit coupling.", "The remaining notes are on the crystal's structure and ground state.", "r²SCAN puts the magnetic metals Cr, Fe and Co too low in energy beside many of their compounds, so one that has been made can seem unstable, most of all where that element is among its competing phases.", "r²SCAN can give a metal moments that are too large, or that the real one lacks, and can choose the wrong order."], "values": {"log_moment_slope_with_log_volume": 0.55, "hydrostatic_bulk_modulus_GPa": 103}, "structure": {"cell": {"a": 4.285, "c": 10.505}, "sites": [["La", "2a", 0, 0, 0], ["Co", "2c", 0, 0.5, 0.25], ["Au", "2d", 0, 0.5, 0.75], ["Ge", "4e", 0, 0, 0.3793]], "relaxed_in": "r²SCAN", "starting_structure": "a calculated one from the Open Quantum Materials Database"}, "ground_state": {"method": "r²SCAN", "program": "dft", "energy_above_hull_meV_per_atom": 59, "magnetic_order": "ferromagnetic"}, "notes_on_the_results": {"notes": ["With 2% less and more volume (steps of 0.02 in ln V), and the shape and atoms relaxed, in the same magnetic order, the pressure changes by +2.16 and −1.96 GPa, which is a bulk modulus of 103 GPa. Each 1% of volume changes a by 0.36% and c by 0.28%.", "The integral of the spin density's size, which is 0.42 μB per atom, changes by −1.12% when squeezed and by +1.08% when stretched, so d ln m/d ln V is 0.55. The net moment changes by −0.017 and +0.017 μB per formula unit."]}, "run_times": {"this_property": ["r²SCAN relaxation in a fixed cell, 5 runs (5 atoms, 864 k-points, spin-polarised): from 9 s (1 step) to 23 s (2 steps) on 16 vCPUs, summing to 66 s."]}}